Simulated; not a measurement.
{"formula": "CdP4", "space_group": "P2_1/c", "property": "relaxed structure and ground state", "method": {"name": "PBEsol", "program": "VASP 6.6.1", "in_general": "The crystal is relaxed with density functional theory in VASP, a plane-wave PAW code, using PBEsol, a GGA functional, with spin. DFT starts from a learned potential's guess (PET-MAD or PET-OMat) where that lies near the starting structure, and from the starting structure too where the guess goes far. A few collinear magnetic orders are tried wherever a moment survives, and the relaxation keeps the starting symmetry unless such an order lowers it. All this is at 0 K, for perfectly ordered crystals, without zero-point energy, spin–orbit coupling, a Hubbard U or long-range dispersion forces. VASP gives the energies, forces and stresses, and our own optimiser moves the atoms and the cell, with the stress corrected for the finite cutoff."}, "values": {"volume_Å3_per_atom": 20.07, "density_g_per_cm3": 3.91, "formation_energy_eV_per_atom": -0.08, "band_gap_eV": 0.16, "least_direct_gap_eV": 0.34, "magnetic_order": "none"}, "structure": {"cell": {"a": 5.224, "b": 5.119, "c": 7.601, "beta": 99.15}, "sites": [["Cd", "2a", 0, 0, 0], ["P", "4e", 0.2585, 0.2111, 0.753], ["P", "4e", 0.3959, 0.6057, 0.0989]], "relaxed_in": "PBEsol", "starting_structure": "a measured one from the Crystallography Open Database", "before_relaxation": {"space_group": "P2_1/c", "cell": {"a": 5.27, "b": 5.19, "c": 7.66, "beta": 99.47}, "sites": [["Cd", "2a", 0, 0, 0], ["P", "4e", 0.259, 0.205, 0.75], ["P", "4e", 0.398, 0.603, 0.097]]}}, "measured": ["Measured at an unlisted temperature: a = 5.270 Å, b = 5.190 Å, c = 7.660 Å and β = 99.47° (Krebs et al., Zeitschrift für anorganische und allgemeine Chemie 285, 15, 1956; COD 1537549). The relaxed volume is 2.9% smaller. In the measured cell, the relaxed fractional coordinates put every atom within 0.04 Å of its measured place."], "notes_on_the_results": {"notes": ["Relaxed CdP₄: space group P2_1/c, 10 atoms in the primitive cell, 20.07 Å³ per atom, 3.91 g/cm³", "Neighbours: Cd has 6 P (2 at 2.62, 2 at 2.71 and 2 at 2.90 Å) [CdP₆ octahedron, uneven bonds, angles 87 to 93°]. P1 has 2 P at 2.18 and 2.19 Å (106° apart) and 2 Cd at 2.62 and 2.71 Å. P2 has 3 P (1 at 2.18, 1 at 2.19 and 1 at 2.27 Å) and 1 Cd at 2.90 Å.", "Formation energy: −0.080 eV per atom, from hcp Cd (space group P6_3/mmc) and black P (space group Cmce; measured enthalpies usually start from red P or else from white P, which lies higher).", "Magnetism: no moments survive from a start with parallel spins.", "Band gap (PBEsol): 0.16 eV, indirect, from Γ to a point near k = (0.12, 0, −0.21). At their nearest, the two edges' k-points lie 0.21 Å⁻¹ apart. The least direct gap is 0.34 eV, at a point near k = (0.04, 0, −0.01). Here k is in the reciprocal axes of the conventional cell."]}, "run_times": {"this_calculation": ["VASP, PBEsol single point, 3 runs (10 atoms): from 15 s (96 k-points) to 30 s (128 k-points) on 16 vCPUs, summing to 68 s.", "The learned potential PET-OMat, finite-difference Hessian to precondition DFT's relaxation (10 atoms): 12 s on 4 vCPUs (AMD EPYC).", "VASP, PBEsol relaxation (10 atoms, 48 k-points, 5 steps): 75 s on 16 vCPUs (Intel Xeon).", "VASP, PBEsol single point with band energies (10 atoms, 96 k-points, bands at 234 k-points): 2.6 min on 16 vCPUs (AMD EPYC).", "Together these used 81 vCPU-minutes."]}}